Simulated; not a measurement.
{"formula": "Sc2AsTe", "space_group": "P6_3/mmc", "property": "relaxed structure and formation energy", "method": {"name": "r²SCAN", "program": "dft", "known_error": "On compounds other than oxides and halides in our tests, it missed measured formation enthalpies by 0.06 eV per atom and volumes by 1.6% on average. Its competing phases and elements may have used any of our builds. Put on one zero, their energies agreed within 0.13 meV per atom in nine of ten, but about one magnetic run in fifty ended in another state."}, "notes": ["A learned potential took the relaxation's first steps, and DFT finished it. No distortion of lower symmetry was looked for, except any that an order of spins or orbitals brings, so the crystal may be unstable against one.", "The values with spin–orbit coupling rest on a further run, with no atom moved. All the others leave it out.", "The hull is built from a list of measured and predicted phases of these elements, in the same method. Most of those were relaxed by a learned potential and then loosely by DFT, which in a few left the potential's cell as it was.", "In our tests the cohesive energies of 22 transition metals missed by 0.4 eV per atom on average, and a compound carries its elements' errors in proportion.", "The states at the Fermi level are averaged over about 0.1 eV.", "The formation energy is relative to hcp Sc (ferromagnetic in r²SCAN, unlike the real metal; the moments lower that metal by about 40 meV per Sc atom), black As (not its usual form) and trigonal Te."], "caution": "Some of these results are doubtful; see the notes after them.", "structure": {"cell": {"a": 3.976, "c": 13.342}, "sites": [["Sc", "4f", "1/3", "2/3", 0.6075], ["As", "2a", 0, 0, 0], ["Te", "2c", "1/3", "2/3", 0.25]], "relaxed_in": "r²SCAN", "before_relaxation": {"source": "a guess, made by putting other elements into another crystal's structure, and relaxing or resizing it with learned potentials", "space_group": "P6_3/mmc", "cell": {"a": 3.981, "c": 13.361}, "sites": [["Sc", "4f", "1/3", "2/3", 0.607], ["As", "2a", 0, 0, 0], ["Te", "2c", "1/3", "2/3", 0.25]]}}, "values": {"formation_energy_eV_per_atom": -1.547, "energy_above_hull_meV_per_atom": 0, "cohesive_energy_eV_per_atom": 4.85, "band_gap_eV": 0.0, "states_at_fermi_level_per_eV_per_atom": 0.54, "unenhanced_sommerfeld_coefficient_mJ_per_K2_per_mol_of_atoms": 1.28, "density_g_per_cm3": 5.32, "volume_Å3_per_atom": 22.83, "magnetic_order": "none", "formation_energy_with_spin_orbit_eV_per_atom": -1.543, "band_gap_with_spin_orbit_eV": 0.0, "states_at_fermi_level_with_spin_orbit_per_eV_per_atom": 0.54, "dimensions_of_bonding": 3, "is_polar": false, "nearest_neighbours_Å": {"Sc–As": 2.71, "Sc–Te": 2.98}, "neighbours": {"Sc": "3 As at 2.71 Å, 3 Te at 2.98 Å and 3 Sc at 3.67 Å [ScAs₃Te₃ octahedron, angles 84 to 95°]", "As": "6 Sc at 2.71 Å", "Te": "6 Sc at 2.98 Å"}, "lowest_mixture_of_other_formulas": [{"formula": "Sc3As2Te", "space_group": "P6_3/mmc", "share_of_atoms": 0.75, "formation_energy_eV_per_atom": -1.576, "structure_is_by_analogy": true}, {"formula": "ScTe", "space_group": "P6_3/mmc", "share_of_atoms": 0.25, "formation_energy_eV_per_atom": -1.342, "structure_is_from": "the Materials Project"}], "energy_above_that_mixture_meV_per_atom": -30}, "notes_on_the_results": {"notes": ["Through its 3 As and 3 Te, Sc shares a face with 1 Sc, edges with 9 Sc, and corners with 9 Sc (Sc–As/Te–Sc 135 to 180°).", "Learned potentials relaxed some other structures of this formula and put them higher, and DFT didn't calculate them, so one may still be lower. The nearest is in space group R-3m, and is estimated to lie about 35 meV per atom higher.", "The relaxed crystal is itself among the listed phases, one built by analogy with a form of Sc₂AsSe.", "No lower state came from starting with parallel spins. The first, coarse run had moments, which died in the relaxation."]}, "run_times": {"relaxation_and_ground_state": ["The learned potential PET-MAD, first guess at the structure, which DFT may not use (8 atoms): 11 s on 4 vCPUs (AMD EPYC).", "r²SCAN single point, 5 runs (8 atoms): from 6 s (243 k-points, light settings) to 12 s (588 k-points) on 4 vCPUs (AMD EPYC), summing to 43 s.", "r²SCAN relaxation, 2 runs (8 atoms, 300 k-points, spin-polarised, 4 steps): 8 to 9 s each on 16 vCPUs (Intel Xeon).", "r²SCAN single point with band energies (8 atoms, 300 k-points, bands at 123 k-points): 17 s on 4 vCPUs (AMD EPYC).", "r²SCAN single point with density of states (8 atoms, 192 k-points, 1,536-point k-mesh for the density of states): 12 s on 4 vCPUs (AMD EPYC).", "r²SCAN+SOC single point with density of states (8 atoms, 192 k-points, 1,536-point k-mesh for the density of states): 18 s on 16 vCPUs (AMD EPYC).", "Together these used 15 vCPU-minutes."]}}